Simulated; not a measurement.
{"formula": "CuAuS4", "space_group": "P2/c", "property": "phonon spectrum", "method": {"name": "harmonic phonons by finite displacements in r²SCAN", "program": "The DFT code for the forces and phonopy 4.13 for the interpolation, with our own scripts for the force constants and sums", "known_error": "In our tests of r²SCAN on insulators without moments, the highest optical frequency at Γ, without any longitudinal shift, was typically 1.3% from the measured one (91 crystals) and the entropy at 298 K 1.2% (62), with nine in ten within about 6 and 4%, but one soft polar mode was 30% too low."}, "notes": ["The force constants are from frozen waves at 8 distinct wavevectors, on a superlattice that is at least 8 Å across.", "On a superlattice under 10 Å across the displacements may be off by 5% or more, since it has few of the long waves on which they rest.", "The sums over the modes are given whether or not the crystal survives to each temperature, and leave out anharmonicity and thermal expansion.", "An instability between the calculated wavevectors could be missed, as could a weak one to a uniform strain.", "The Debye temperature is that of a Debye spectrum with the same mean frequency, and can lie far from the usual one, which rests on the sound waves.", "The dispersion's lines are in the reciprocal axes of the conventional cell, and run from Γ up to the wave that doubles the primitive cell. A point with * is interpolated, which is least sure for the lowest branches, and can make a real mode imaginary. On a superlattice under 10 Å across, a low mode with * can be off by half or more, as one was in our test of HfVGe. Without the LO–TO splitting, its longitudinal modes may be too low at ζ = 0, and any interpolated point is less sure.", "Wavevectors q are in the reciprocal axes of the conventional cell.", "The values leave out spin–orbit coupling.", "The remaining notes are on the crystal's structure and ground state.", "r²SCAN puts Cu's and Ag's filled d levels too high, so such a compound's gap is typically 0.6 to 1.1 eV too narrow, and can close."], "caution": "Some of these results are doubtful; see the notes after them.", "structure": {"cell": {"a": 7.634, "b": 4.256, "c": 8.41, "beta": 123.22}, "sites": [["Cu", "2e", 0, 0.0489, 0.25], ["Au", "2b", 0.5, 0.5, 0], ["S", "4g", 0.1952, 0.3904, 0.1919], ["S", "4g", 0.2803, 0.1353, 0.0341]], "relaxed_in": "r²SCAN", "starting_structure": "a calculated one from the Alexandria database"}, "values": {"has_imaginary_modes": false, "highest_frequency_cm-1": 465, "optical_frequencies_at_gamma_cm-1": [73, 88, 89, 93, 99, 106, 108, 111, 131, 133, 148, 158, 160, 210, 220, 223, 234, 236, 240, 245, 260, 275, 289, 290, 290, 301, 324, 338, 342, 430, 456, 459, 463], "frequencies_at_zone_boundary_cm-1": {"q = (1/2, 0, 1/2)": [50, 50, 58, 58, 89, 89, 93, 93, 102, 102, 116, 116, 142, 142, 157, 157, 215, 215, 231, 231, 242, 242, 250, 250, 273, 273, 297, 297, 318, 318, 335, 335, 449, 449, 455, 455], "q = (1/2, 1/2, 0)": [52, 58, 74, 78, 85, 92, 100, 104, 105, 108, 109, 117, 119, 126, 166, 184, 219, 221, 231, 232, 235, 236, 253, 261, 262, 286, 294, 295, 301, 315, 340, 343, 440, 444, 458, 459], "q = (0, 0, 1/2)": [53, 53, 61, 61, 85, 85, 93, 93, 107, 107, 123, 123, 140, 140, 163, 163, 214, 214, 227, 227, 241, 241, 249, 249, 266, 266, 297, 297, 326, 326, 335, 335, 447, 447, 455, 455], "q = (1/2, 0, 0)": [54, 57, 66, 72, 78, 81, 92, 96, 102, 115, 117, 122, 124, 136, 168, 174, 199, 222, 234, 236, 238, 238, 250, 251, 255, 275, 304, 305, 314, 328, 330, 337, 441, 445, 456, 465], "q = (0, 1/2, 0)": [57, 63, 67, 71, 79, 84, 89, 95, 100, 106, 109, 115, 140, 152, 152, 171, 216, 228, 229, 232, 234, 244, 254, 255, 255, 293, 302, 303, 309, 322, 326, 339, 441, 449, 454, 464], "q = (0, 1/2, 1/2)": [58, 58, 69, 69, 76, 76, 102, 102, 106, 106, 117, 117, 139, 139, 165, 165, 227, 227, 231, 231, 236, 236, 250, 250, 275, 275, 297, 297, 316, 316, 337, 337, 447, 447, 456, 456], "q = (1/2, 1/2, 1/2)": [59, 59, 71, 71, 76, 76, 89, 89, 107, 107, 113, 113, 139, 139, 162, 162, 224, 224, 236, 236, 240, 240, 248, 248, 275, 275, 295, 295, 319, 319, 336, 336, 448, 448, 455, 455]}, "dispersion_cm-1": {"(ζ, 0, 0)": {"ζ = 0": [0, 0, 0, 73, 88, 89, 93, 99, 106, 108, 111, 131, 133, 148, 158, 160, 210, 220, 223, 234, 236, 240, 245, 260, 275, 289, 290, 290, 301, 324, 338, 342, 430, 456, 459, 463], "ζ = 1/4*": [32, 36, 58, 68, 81, 86, 91, 100, 102, 111, 118, 127, 127, 140, 165, 168, 203, 221, 230, 234, 238, 240, 247, 258, 260, 281, 295, 304, 305, 327, 333, 340, 434, 452, 458, 464], "ζ = 1/2": [54, 57, 66, 72, 78, 81, 92, 96, 102, 115, 117, 122, 124, 136, 168, 174, 199, 222, 234, 236, 238, 238, 250, 251, 255, 275, 304, 305, 314, 328, 330, 337, 441, 445, 456, 465]}, "(0, ζ, 0)": {"ζ = 0": [0, 0, 0, 73, 88, 89, 93, 99, 106, 108, 111, 131, 133, 148, 158, 160, 210, 220, 223, 234, 236, 240, 245, 260, 275, 289, 290, 290, 301, 324, 338, 342, 430, 456, 459, 463], "ζ = 1/4*": [41, 43, 50, 70, 81, 90, 93, 98, 106, 107, 108, 122, 136, 149, 153, 167, 217, 218, 224, 233, 239, 243, 248, 259, 264, 291, 297, 298, 303, 322, 336, 339, 435, 452, 460, 462], "ζ = 1/2": [57, 63, 67, 71, 79, 84, 89, 95, 100, 106, 109, 115, 140, 152, 152, 171, 216, 228, 229, 232, 234, 244, 254, 255, 255, 293, 302, 303, 309, 322, 326, 339, 441, 449, 454, 464]}, "(0, 0, ζ)": {"ζ = 0": [0, 0, 0, 73, 88, 89, 93, 99, 106, 108, 111, 131, 133, 148, 158, 160, 210, 220, 223, 234, 236, 240, 245, 260, 275, 289, 290, 290, 301, 324, 338, 342, 430, 456, 459, 463], "ζ = 1/4*": [29, 32, 54, 71, 81, 88, 93, 96, 104, 110, 114, 130, 136, 142, 162, 162, 210, 219, 224, 232, 239, 241, 247, 253, 269, 273, 295, 296, 312, 326, 337, 339, 435, 455, 457, 459], "ζ = 1/2": [53, 53, 61, 61, 85, 85, 93, 93, 107, 107, 123, 123, 140, 140, 163, 163, 214, 214, 227, 227, 241, 241, 249, 249, 266, 266, 297, 297, 326, 326, 335, 335, 447, 447, 455, 455]}}, "density_of_states": {"bin_width_cm-1": 25, "percent_of_modes": [0, 2, 9, 11, 11, 6, 5, 0, 6, 14, 6, 7, 6, 6, 0, 0, 0, 4, 7]}, "mean_frequency_cm-1": 216, "mean_frequency_by_element_cm-1": {"Cu": 120, "Au": 107, "S": 267}, "debye_temperature_of_the_mean_frequency_K": 414, "widest_gap_cm-1": 87, "branch_groups": [{"branches": 16, "range_cm-1": [0, 184], "kinetic_energy_percent": {"S": 35, "Au": 33, "Cu": 33}}, {"branches": 16, "range_cm-1": [199, 343], "kinetic_energy_percent": {"S": 90}}, {"branches": 4, "range_cm-1": [430, 465], "kinetic_energy_percent": {"S": 100}}], "zero_point_energy_meV_per_atom": 40.1, "vibrational_free_energy_meV_per_atom": {"50 K": 40, "100 K": 36, "200 K": 20, "298 K": -7, "600 K": -129, "1000 K": -349}, "vibrational_entropy_J_per_K_mol_atoms": {"50 K": 3.3, "100 K": 9.9, "200 K": 21.4, "298 K": 29.9, "600 K": 46.3, "1000 K": 58.8}, "isochoric_heat_capacity_J_per_K_mol_atoms": {"50 K": 6.2, "100 K": 13.0, "200 K": 19.9, "298 K": 22.4, "600 K": 24.2, "1000 K": 24.7}, "isochoric_specific_heat_at_298_K_J_per_g_K": 0.345, "mean_on_site_force_constant_N_per_m": {"Cu": 64, "Au": 194, "S": 157}, "rms_displacement_along_one_axis_at_298_K_Å": {"Cu": 0.115, "Au": 0.086, "S": 0.095}, "rms_displacement_along_one_axis_at_0_K_Å": {"Cu": 0.051, "Au": 0.033, "S": 0.051}, "rms_displacement_by_axis_at_298_K_Å": {"Cu": {"a": 0.105, "b": 0.131, "c": 0.112}, "Au": {"a": 0.079, "b": 0.099, "c": 0.079}, "S": {"a": 0.089, "b": 0.108, "c": 0.087}}}, "ground_state": {"method": "r²SCAN", "program": "dft", "energy_above_hull_meV_per_atom": 37, "magnetic_order": "none"}, "notes_on_the_results": {"notes": ["With so small a gap the electrons are smeared by 0.15 eV, as a metal's are, which can put some of them across it.", "The band gap in r²SCAN is too small for Born charges, so the LO–TO splitting is left out near Γ, and the top of each band of modes may be too low. So may the highest frequency, and any gap between the bands may be too wide or not be real.", "The zone's boundary is listed only where a wave doubles the cell. The softest mode there has 59% of its kinetic energy on Au, 22% on S and 19% on Cu, and moves the atoms mostly along b."]}, "run_times": {"this_property": ["r²SCAN single point, 92 runs: from 8 s (12 atoms, 256 k-points) to 91 s (24 atoms, 128 k-points) on 16 vCPUs, summing to 73 min.", "phonopy, phonon spectrum and thermal properties from given force constants (12 atoms): 2 s on 4 vCPUs (AMD EPYC).", "phonopy, phonon density of states from given force constants (12 atoms): 2 s on 4 vCPUs (AMD EPYC).", "phonopy, phonon dispersion from given force constants (12 atoms): 2 s on 4 vCPUs (AMD EPYC).", "Together these used 19 vCPU-hours."]}}